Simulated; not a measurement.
{"formula": "YCu5In7", "space_group": "Imm2", "property": "relaxed structure and formation energy", "method": {"name": "r²SCAN", "program": "dft", "known_error": "On alloys and other crystals with few anions or none in our tests, it missed measured formation enthalpies by 0.05 eV per atom and volumes by 1.5% on average. Its competing phases and elements may have used any of our builds. Put on one zero, their energies agreed within 0.13 meV per atom in nine of ten, but about one magnetic run in fifty ended in another state."}, "notes": ["A learned potential took the relaxation's first steps, and DFT finished it. No distortion of lower symmetry was looked for, except any that an order of spins or orbitals brings, so the crystal may be unstable against one.", "The hull is built from a list of measured and predicted phases of these elements, in the same method. Most of those were relaxed by a learned potential and then loosely by DFT, which in a few left the potential's cell as it was.", "In our tests the cohesive energies of 22 transition metals missed by 0.4 eV per atom on average, and a compound carries its elements' errors in proportion.", "The states at the Fermi level are averaged over about 0.1 eV.", "A label such as Cu1 counts that element's sites, in the structure's order.", "The formation energy is relative to hcp Y (ferromagnetic in r²SCAN, unlike the real metal; the moments lower that metal by about 40 meV per Y atom), fcc Cu and tetragonal In.", "Our list of phases has no other structure of this formula, so none was compared.", "The relaxed crystal is itself among the listed phases, one from the Materials Project."], "structure": {"cell": {"a": 5.573, "b": 9.336, "c": 9.296}, "sites": [["Y", "2a", 0, 0, 0], ["Cu", "2b", 0, 0.5, 0.2638], ["Cu", "8e", 0.2414, 0.2437, 0.7511], ["In", "2a", 0, 0, 0.3451], ["In", "2a", 0, 0, 0.6634], ["In", "2b", 0, 0.5, 0.7326], ["In", "4d", 0, 0.3082, 0.4868], ["In", "4d", 0, 0.3375, 0.0147]], "relaxed_in": "r²SCAN", "before_relaxation": {"source": "a calculated one from the Materials Project", "space_group": "Imm2", "cell": {"a": 5.625, "b": 9.422, "c": 9.469}, "sites": [["Y", "2a", 0, 0, 0], ["Cu", "2b", 0, 0.5, 0.2763], ["Cu", "8e", 0.2474, 0.2442, 0.7494], ["In", "2a", 0, 0, 0.3432], ["In", "2a", 0, 0, 0.6669], ["In", "2b", 0, 0.5, 0.7264], ["In", "4d", 0, 0.299, 0.4893], ["In", "4d", 0, 0.3403, 0.0127]]}}, "values": {"formation_energy_eV_per_atom": -0.141, "energy_above_hull_meV_per_atom": 60, "cohesive_energy_eV_per_atom": 3.25, "band_gap_eV": 0.0, "states_at_fermi_level_per_eV_per_atom": 0.25, "unenhanced_sommerfeld_coefficient_mJ_per_K2_per_mol_of_atoms": 0.58, "density_g_per_cm3": 8.31, "volume_Å3_per_atom": 18.6, "magnetic_order": "none", "dimensions_of_bonding": 3, "is_polar": true, "nearest_neighbours_Å": {"Cu–In": 2.67, "Cu–Cu": 2.69, "Y–In": 3.13}, "neighbours": {"Y": "10 In at 3.13 to 3.53 Å and 10 Cu (4 at 3.51, 2 at 3.55 and 4 at 3.64 Å)", "Cu1": "4 Cu at 2.70 Å, 6 In (2 at 2.74, 2 at 2.77 and 2 at 2.94 Å) and 2 Y at 3.55 Å [distorted icosahedron]", "Cu2": "7 In at 2.67 to 2.93 Å, 3 Cu (1 at 2.69, 1 at 2.70 and 1 at 2.88 Å) and 2 Y at 3.51 and 3.64 Å [icosahedron]", "In1": "4 Cu at 2.93 Å, 9 In at 2.96 to 3.54 Å and 1 Y at 3.21 Å", "In2": "6 Cu (4 at 2.77 and 2 at 2.94 Å), 7 In (1 at 2.96, 2 at 3.31 and 4 at 3.46 Å) and 1 Y at 3.13 Å", "In3": "4 Cu at 2.75 Å, 6 In (2 at 2.90, 2 at 2.98 and 2 at 3.03 Å) and 2 Y at 3.53 Å [distorted icosahedron]", "In4": "5 Cu (2 at 2.67, 1 at 2.74 and 2 at 2.87 Å), 5 In at 2.90 to 3.31 Å and 2 Y at 3.31 Å", "In5": "5 Cu (2 at 2.73, 1 at 2.77 and 2 at 2.93 Å), 8 In at 3.03 to 3.54 Å and 1 Y at 3.15 Å"}, "lowest_mixture_of_other_formulas": [{"formula": "YCu6In6", "space_group": "Immm", "share_of_atoms": 0.667, "formation_energy_eV_per_atom": -0.194, "structure_is_from": "the Materials Project"}, {"formula": "CuIn2", "space_group": "Fm-3m", "share_of_atoms": 0.231, "formation_energy_eV_per_atom": -0.078, "structure_is_by_analogy": true}, {"formula": "YIn3", "space_group": "Pm-3m", "share_of_atoms": 0.103, "formation_energy_eV_per_atom": -0.528, "structure_is_from": "the Materials Project"}], "energy_above_that_mixture_meV_per_atom": 60}, "notes_on_the_results": {"notes": ["No lower state came from starting with parallel spins."]}, "run_times": {"relaxation_and_ground_state": ["The learned potential PET-MAD, first guess at the structure, which DFT may not use (13 atoms): 12 s on 4 vCPUs (Intel Xeon).", "r²SCAN single point, 2 runs (13 atoms): 14 s (45 k-points, spin-polarised) and 14 s (160 k-points, light settings) on 4 vCPUs (AMD EPYC).", "r²SCAN single point, 3 runs (13 atoms): from 9 s (360 k-points) to 15 s (160 k-points, spin-polarised, light settings) on 16 vCPUs (AMD EPYC), summing to 35 s.", "r²SCAN relaxation, 2 runs (13 atoms): 12 s (160 k-points, 5 steps) and 33 s (360 k-points, 4 steps) on 16 vCPUs.", "r²SCAN single point with band energies (13 atoms, 180 k-points, bands at 145 k-points): 19 s on 16 vCPUs (AMD EPYC).", "Together these used 29 vCPU-minutes."]}}